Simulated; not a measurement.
{"formula": "Tl2Cr2GeS6", "space_group": "C2/m", "property": "Bader charges", "method": {"name": "r²SCAN, with Bader's analysis of the density", "program": "our DFT code", "known_error": "In our tests on over 100 crystals, our DFT code's and VASP's mean charges of an element differed by 0.01 e in the median, and by about 0.3 e at most, in perchlorates, where our DFT code's match a calculation with all the electrons."}, "notes": ["A Bader charge is not an oxidation state: in a salt it's usually smaller, and in an alloy it also counts how the atoms share the space.", "Our own script averages the atoms' charges, and gives any maximum of the density on a bond between two like atoms of a non-metal or metalloid to those atoms.", "The values leave out spin–orbit coupling.", "The remaining notes are on the crystal's structure and ground state.", "r²SCAN can choose the wrong magnetic order, or give one to a crystal that really has none."], "caution": "The crystal's structure or ground state is in some doubt; see the notes after the results.", "structure": {"cell": {"a": 6.094, "b": 10.608, "c": 7.811, "beta": 105.27}, "sites": [["Tl", "4g", 0, 0.1663, 0], ["Cr", "4h", 0, 0.3316, 0.5], ["Ge", "2c", 0, 0, 0.5], ["S", "4i", 0.2761, 0, 0.3284], ["S", "8j", 0.2256, 0.1655, 0.6741]], "relaxed_in": "r²SCAN", "starting_structure": "a calculated one from the Alexandria database"}, "values": {"mean_charges_e": {"Tl": 0.64, "Cr": 1.42, "Ge": 1.42, "S": -0.92}, "mean_basin_volumes_Å3": {"Tl": 29.7, "Cr": 9.7, "Ge": 10.8, "S": 24.8}}, "ground_state": {"method": "r²SCAN", "program": "our DFT code", "energy_above_hull_meV_per_atom": 40, "magnetic_order": "antiferromagnetic"}, "notes_on_the_results": {"notes": ["The remaining notes are on the crystal's structure and ground state.", "In its magnetic order, a distortion strains the crystal by up to 0.3% and shifts atoms by up to 0.01 Å, which is averaged out in the structure that is given.", "Without a U, the gap in r²SCAN of a compound with moments on an open d shell can be several times too narrow."]}, "run_times": {"this_property": ["Our DFT code, r²SCAN single point with Bader charges (22 atoms, 90 k-points, spin-polarised): 47 s on 16 vCPUs (AMD EPYC)."]}}